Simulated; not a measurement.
{"capacitor": "A film of wurtzite ZnO (0001), 8 cation planes thick, at the polar bulk's lattice, between W-ended WN(0001) electrodes", "model": "It's a periodic stack at 0 K, which starts as one domain with abrupt, coherent interfaces, though the search may move their outermost anions. One slab of the electrode joins the film's top to the next image's bottom, which shorts the capacitor. The cell's area is 27.1 Å², each plane has 3 of the film's cations, and the electrodes are strained onto it. Unless a change is named, the film starts stoichiometric, in whole bilayers. Polarisation is counted from the flat, layered form's, so it points to the metal-polar face.", "method": "Plane-wave PAW DFT in VASP 6.6.1 at 520 eV, with 6 irreducible k-points, Gaussian smearing of 0.15 eV and no spin. For each face the learned potential PET-MAD proposed structures, from a basin-hopping search of the registry and the outermost atoms' places, at one orientation of the electrode. Where it found several low ones, they were ranked by three DFT steps each, in a film of 6 cation planes whose middle was held as in the bulk. The whole stack's atoms and its third cell vector were then relaxed in r²SCAN+rVV10, with PET-MAD proposing the steps. Every other method is a single point on that structure. A barrier is the distance from the Fermi level to the film's band edge, extrapolated to its outermost cations along the straight line of the electrostatic potential at its middle's atoms, whose slope is the field. In a polar (001) fluorite that line is fitted with a tail from each face, which falls to 31% a plane, so its field is the one that the middle would have without the faces' distortions. r²SCAN+rVV10's edges are those of a crystal that repeats the film's middle, on a Γ-centred mesh and without spin–orbit coupling. Each other method's edges are those, moved by its difference from r²SCAN+rVV10 in the bulk. r²SCAN+rVV10, PBEsol, LDA and RPBE, whose gaps are too small, are each self-consistent in the whole stack. The values with HSE06's edges keep r²SCAN+rVV10's potential and Fermi level in the stack. The polarisation is the Berry phase of the crystal that repeats the middle, and the displacement field adds the electrons' response to the film's field, by PBEsol's optical permittivity. A layer's offset is null where it lacks a fifth or more of the bulk's anions. A contact is a pair within 1.2 times the sum of its covalent radii, and isn't a bond where anions lie between two metals.", "known_errors": "These ideal interfaces miss our marks against measured ones, which are rough, oxidised and full of defects. Our 52 barriers with HSE06's edges are a mean of 0.6 eV (28%) off, counting three that we couldn't calculate as wholly wrong, and their changes between electrodes 0.47 eV (94%), with 71% of signs right. In GaN the Fermi level always came out too near the valence band, by up to 1.2 eV. In our own tests, HSE06 in the whole stack differed from its edges alone by a mean of 0.15 eV, and by up to 0.7 (25%). An electrode twice as thick moved two stacks' barriers by up to 0.07 eV (3%), and Quantum ESPRESSO matched VASP's PBEsol barriers to a mean of 0.01 eV (under 1%). The barriers' changes on switching also miss our mark. Eight are a mean of 0.7 eV (130%) from measured ones, which is worse than guessing no change. SrRuO₃'s screening length on BaTiO₃ is 2.1 and 3.4 times two measured ones. An electrode twice as thick moved two stacks' changes by 0.05 eV (14 and 10%). Faces of nearly the same energy can have very different barriers, and the search can miss a lower one. Between HfO₂, Hf₀.₅Zr₀.₅O₂ and ZrO₂ on one electrode, beyond the usual shift between those films, 30% of the barriers differed by over 0.25 eV (14% of their mean), and the worst by 2.5 eV, which can reverse the change on switching. So such a difference may come from the face that was found, and not from the film or electrode.", "numerical_checks": "The relaxation took 23 DFT points, and left a largest force of 0.051 eV/Å. A single point with spin ended with no moment over 0.05 µB. A finer k-mesh moves PBEsol's barriers by up to 0.044 eV (6.2% of its gap), and the voltage across the film from -1.336 to -1.339 V (by 0%).", "doubts": ["Some of these results are doubtful; see the notes after them."], "the_film's_bulk": {"lattice": "stress-free", "atoms_in_its_cell": 4, "that_cell's_r²SCAN+rVV10_edges_A": [3.227, 3.227, 5.199], "angles_deg": [90.0, 90.0, 120.0], "gaps_eV": {"r²SCAN+rVV10": 1.19, "PBEsol": 0.71, "LDA": 0.76, "RPBE": 0.91, "HSE06": 2.55}, "the_polar_phase's_r²SCAN+rVV10_polarisation_across_the_film_uC_per_cm2": 85.2, "its_PBEsol_optical_permittivity": 4.97}, "the_electrodes": {"crystal": "NiAs-type WN", "face": "W-ended WN(0001)", "r²SCAN+rVV10_bulk_a_b_c_A": [2.826, 2.826, 5.783], "principal_strains_to_fit_the_film_percent": [-1.1, -1.1], "atomic_planes": 9, "atoms_in_its_first_plane": {"W": 4}}, "on_switching": {"about": "The downward state is the upward one inverted. Each polarity has its own lowest interfaces, so these include any change in their bonding or registry, which a real electrode may not follow. The effective screening length is ε₀ times the barrier's change over the displacement field's, and is negative where that bonding outweighs the imperfect screening.", "either_electrode": {"electron_barrier_with_the_polarisation_pointing_away_less_towards_it_eV": {"r²SCAN+rVV10": 1.56, "PBEsol": 1.34, "LDA": 1.35, "RPBE": 1.46, "the_methods_agree_in_sign": "yes", "PBEsol_on_a_finer_k-mesh": 1.34}, "r²SCAN+rVV10_effective_screening_length_A": 0.089}}, "polarised_upwards": {"outcome": "It stays polar, with 95% of the bulk's polarisation across its middle.", "between_the_outermost_cation_planes_A": 19.2, "barriers_at_the_bottom_and_top_eV": {"HSE06's edges on r²SCAN+rVV10's line-up": {"for_electrons": [0.66, -0.89], "for_holes": [1.9, 3.45]}, "r²SCAN+rVV10": {"for_electrons": [0.22, -1.34], "for_holes": [0.98, 2.53]}, "PBEsol": {"for_electrons": [-0.03, -1.37], "for_holes": [0.75, 2.09]}, "LDA": {"for_electrons": [0.0, -1.36], "for_holes": [0.77, 2.12]}, "RPBE": {"for_electrons": [0.11, -1.35], "for_holes": [0.81, 2.27]}, "PBEsol_on_a_finer_k-mesh": {"for_electrons": [-0.08, -1.41], "for_holes": [0.79, 2.13]}}, "upward_field_in_the_film_MV_per_cm": {"r²SCAN+rVV10": -8.1, "PBEsol": -7.0, "LDA": -7.0, "RPBE": -7.6}, "r²SCAN+rVV10_in_the_middle": {"upward_polarisation_of_its_structure_at_no_field_uC_per_cm2": 80.7, "upward_displacement_field_uC_per_cm2": 77.2, "strain_across_the_film_percent": -0.4}, "r²SCAN+rVV10_cation_planes_from_the_bottom": {"height_A": [0.0, 3.06, 5.65, 8.24, 10.82, 13.41, 15.96, 19.2], "cations'_offset_above_their_layer's_anions_A": [2.28, 0.6, 0.6, 0.59, 0.59, 0.58, 0.53, 0.44], "that_offset_in_the_bulk_A": [0.63, 0.63, 0.63, 0.63, 0.63, 0.63, 0.63, 0.63], "states_at_the_Fermi_level_per_eV_and_cation": [0.14, 0.0072, 0.003, 0.0047, 0.009, 0.015, 0.031, 0.1], "cations'_mean_Bader_charge_e": [0.39, 1.25, 1.27, 1.26, 1.26, 1.25, 1.25, 0.63]}, "r²SCAN+rVV10_interfaces": {"bottom": {"outermost_cations_to_the_electrode's_first_plane_A": 3.53, "that_plane's_buckling_A": 0.02, "outermost_non-metals'_heights_beyond_those_cations_A": {"O": [2.27, 2.27, 2.29]}, "contacts_from_the_film_to_the_electrode": [{"pair": "O–W", "per_nm2": 33.3, "shortest_and_mean_A": [2.03, 2.04]}, {"pair": "Zn–W", "per_nm2": 11.1, "shortest_and_mean_A": [2.76, 2.78]}], "the_film_is_reconstructed_here": "Its outermost cations lie up to 2.3 Å from the bulk's sites.", "this_face_has_reacted": "The electrode took 3 of the film's O in each cell, against 3 of its cations in a plane.", "Bader_charge_of_the_electrode's_nearer_half_e_per_nm2": 10.14, "outermost_non-metals'_mean_Bader_charges_e": {"O": -1.02}, "search": "PET-MAD relaxed 192 structures, and DFT tried 4. In J/m² over the chosen one they had 0.00, 0.17, 0.24, 0.20 in r²SCAN+rVV10, roughly, and 0.00, 0.28, 0.31, 0.31 on PET-MAD."}, "top": {"outermost_cations_to_the_electrode's_first_plane_A": 2.27, "that_plane's_buckling_A": 0.08, "outermost_non-metals'_heights_beyond_those_cations_A": {"O": [-1.22, -1.12, 1.02]}, "contacts_from_the_film_to_the_electrode": [{"pair": "O–W", "per_nm2": 11.1, "shortest_and_mean_A": [2.05, 2.06]}, {"pair": "Zn–W", "per_nm2": 33.3, "shortest_and_mean_A": [2.71, 2.78]}], "the_film_is_reconstructed_here": "Its last bilayer has flipped over, with O outside its cations, and its outermost cations lie up to 1.1 Å from the bulk's sites.", "this_face_has_reacted": "The electrode took 1 of the film's O in each cell, against 3 of its cations in a plane.", "Bader_charge_of_the_electrode's_nearer_half_e_per_nm2": 3.58, "outermost_non-metals'_mean_Bader_charges_e": {"O": -1.19}, "search": "PET-MAD relaxed 192 structures, and DFT tried 3. In J/m² over the chosen one they had 0.00, 0.10, 0.21 in r²SCAN+rVV10, roughly, and 0.00, 0.08, 0.13 on PET-MAD."}}, "r²SCAN+rVV10_structure": {"formula": "O24Zn24W20N16", "cell_A": [[0.0, 5.59, 0.0], [-4.841, 2.795, 0.0], [-2.468, 1.56, 36.617]], "atoms_x_y_z_A": "N -1.72 5.45 -7.96; N -4.13 6.85 -7.89; N -1.71 2.67 -7.88; N -4.14 4.05 -7.81; W -2.52 4.08 -6.45; W -0.10 2.69 -6.44; W -0.15 5.42 -6.43; W -2.49 6.83 -6.43; N -3.33 2.64 -4.94; N -0.93 1.26 -4.93; N -3.33 5.47 -4.91; N -0.92 4.06 -4.83; W -2.53 4.06 -3.54; W -2.52 6.85 -3.54; W -0.10 2.66 -3.53; W -0.10 5.45 -3.52; O -0.92 1.27 -2.29; O -3.32 2.66 -2.27; O -3.33 5.46 -2.27; Zn -0.89 4.06 -1.27; Zn -0.71 5.59 0.61; Zn -1.12 2.59 0.66; O -3.36 5.61 2.42; O -0.16 5.60 2.47; O -1.71 2.80 2.49; Zn -3.36 3.78 2.97; Zn -1.82 6.51 3.11; Zn -0.05 3.73 3.11; O -3.35 3.74 5.00; O -1.74 6.53 5.08; O -0.12 3.75 5.09; Zn -1.75 2.82 5.64; Zn -0.11 5.62 5.65; Zn -3.35 5.58 5.66; O -1.75 2.82 7.63; O -0.13 5.61 7.65; O -3.36 5.60 7.66; Zn -1.74 6.55 8.23; Zn -0.14 3.74 8.23; Zn -3.35 3.74 8.25; O -1.74 6.56 10.23; O -0.14 3.75 10.23; O -3.35 3.75 10.25; Zn -3.35 5.62 10.80; Zn -0.13 5.62 10.81; Zn -1.74 2.82 10.87; O -3.36 5.62 12.79; O -0.13 5.62 12.81; O -1.74 2.83 12.88; Zn -1.75 6.52 13.41; Zn -3.38 3.78 13.41; Zn -0.09 3.77 13.41; O -1.75 6.54 15.42; O -3.36 3.79 15.42; O -0.10 3.76 15.43; Zn -1.74 2.83 15.66; Zn -0.12 5.63 16.06; Zn -3.35 5.63 16.14; O -0.11 5.63 17.98; O -3.34 5.63 18.09; Zn -1.70 5.63 19.20; Zn -4.18 4.21 19.20; Zn -4.19 7.04 19.21; O -1.76 2.83 20.22; W -0.14 5.63 21.42; W -0.13 2.83 21.47; W -2.57 4.24 21.49; W -2.55 7.03 21.50; N -4.17 7.03 22.82; N -4.18 4.23 22.86; N -1.74 5.62 22.86; N -1.75 2.83 22.93; W -0.10 2.86 24.36; W -2.58 4.26 24.37; W -2.61 6.98 24.37; W -0.11 5.60 24.38; N -0.96 1.44 25.73; N -3.37 2.82 25.80; N -0.95 4.23 25.81; N -3.38 5.62 25.90; W -0.22 2.79 27.26; W -2.55 4.15 27.27; W -2.49 1.46 27.27; W -0.17 5.69 27.27"}}, "notes_on_the_results": {"doubts": ["In this stack, the bottom face reacted in the search and isn't abrupt, as the electrode took 3 of the film's O in each cell, against 3 of its cations in a plane.", "In this stack, the top face reacted in the search and isn't abrupt, as the electrode took 1 of the film's O in each cell, against 3 of its cations in a plane.", "In this stack, in r²SCAN+rVV10 a band edge at a face is past the Fermi level, so carriers have spilled into the film. "]}, "run_times": ["r²SCAN+rVV10 relaxation of the film's bulk crystal in VASP (4 atoms): 208 s on 32 vCPUs (AMD EPYC).", "r²SCAN+rVV10, PBEsol, LDA, RPBE, TASK band edges of the film's bulk crystal in VASP (4 atoms): 60 s on 32 vCPUs (AMD EPYC).", "HSE06 band edges of the film's bulk crystal in VASP (4 atoms): 144 s on 32 vCPUs (AMD EPYC).", "r²SCAN+rVV10 Berry phases and PBEsol optical permittivity of the film's bulk crystal in VASP (4 atoms): 251 s on 32 vCPUs (AMD EPYC).", "r²SCAN+rVV10 relaxation of an electrode's bulk crystal in VASP (4 atoms): 289 s on 16 vCPUs (Intel Xeon).", "search for an interface's structure with the learned potential PET-MAD, 2 runs (60 atoms): 307 to 409 s each on 32 vCPUs (AMD EPYC).", "first relaxation of a capacitor with the learned potential PET-MAD, 7 runs (72 to 84 atoms): 14 to 25 s each on 8 vCPUs (AMD EPYC, Intel Xeon).", "r²SCAN+rVV10 relaxation of a capacitor in VASP, with steps from PET-MAD, 9 runs (72 to 84 atoms): 1,743 to 4,326 s each on 32 vCPUs (AMD EPYC, Intel Xeon).", "r²SCAN+rVV10 single point of a capacitor in VASP, with Bader charges by critic2 (84 atoms): 774 s on 32 vCPUs (AMD EPYC).", "PBEsol, LDA, RPBE single points of a capacitor in VASP (84 atoms): 795 s on 32 vCPUs (AMD EPYC).", "PBEsol single point of a capacitor in VASP (84 atoms): 753 s on 32 vCPUs (AMD EPYC).", "r²SCAN+rVV10 single point of a capacitor with spin in VASP (84 atoms): 1,791 s on 32 vCPUs (AMD EPYC).", "r²SCAN+rVV10 band edges and Berry phase of a crystal that repeats the film's middle in VASP (4 atoms): 54 s on 32 vCPUs (AMD EPYC)."]}